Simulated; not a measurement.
{"formula": "FePd12Ag3", "space_group": "P4/mmm", "property": "plasma frequency and Fermi velocity", "method": {"name": "r²SCAN", "program": "The DFT code and BoltzTraP2 26.3.1", "known_error": "In our tests on 28 metals, its plasma frequencies missed the measured ones by 13% in the median and were mostly too high, most of all in the magnets Fe and FeSn, at 1.7 and 2.6 times the measured."}, "notes": ["BoltzTraP2 interpolated the bands from 10008 irreducible k-points. The sums over the Fermi surface are at 300 K, without spin–orbit coupling. The plasma frequency is Drude's, unscreened. All electrons are taken to have one mean free path λ, which isn't calculated. Correlations that make electrons heavier are left out.", "These are the figures of the magnetic order that is given, and can change much with that order.", "The remaining notes are on the crystal's structure and ground state.", "r²SCAN puts the magnetic metals Cr, Fe and Co too low in energy beside many of their compounds, so one that has been made can seem unstable, most of all where that element is among its competing phases.", "r²SCAN can give a metal moments that are too large, or that the real one lacks, and can choose the wrong order."], "values": {"plasma_frequency_eV": 5.19, "rms_fermi_velocity_1e5_m_per_s": 3.99, "resistivity_times_mean_free_path_1e-16_ohm_m2": 9.72, "lowest_plasma_frequency_eV": 4.98, "highest_plasma_frequency_eV": 5.29, "resistivity_times_mean_free_path_along_best_axis_1e-16_ohm_m2": 9.24, "resistivity_times_mean_free_path_along_worst_axis_1e-16_ohm_m2": 10.8, "spin_polarisation_of_current_percent": 42}, "structure": {"cell": {"a": 3.939, "c": 15.65}, "sites": [["Fe", "1a", 0, 0, 0], ["Pd", "1c", 0.5, 0.5, 0], ["Pd", "1d", 0.5, 0.5, 0.5], ["Pd", "2h", 0.5, 0.5, 0.2456], ["Pd", "4i", 0, 0.5, 0.1174], ["Pd", "4i", 0, 0.5, 0.3732], ["Ag", "1b", 0, 0, 0.5], ["Ag", "2g", 0, 0, 0.246]], "relaxed_in": "r²SCAN", "starting_structure": "a calculated one from the Alexandria database"}, "ground_state": {"method": "r²SCAN", "program": "dft", "energy_above_hull_meV_per_atom": 23, "magnetic_order": "ferromagnetic"}, "notes_on_the_results": {"notes": ["The plasma frequency is 5.29 eV in the ab plane and 4.98 along c, with a root mean square of 5.19.", "The resistivity times λ is 9.24 × 10⁻¹⁶ Ω m² in the ab plane and 10.8 along c, with a harmonic mean of 9.72.", "The mean plasma frequency is 4.37 eV for the majority spin and 2.79 eV for the minority spin, which add in squares. In these sums the two spins have 0.31 and 0.68 states per eV and atom, with root-mean-square velocities of 6.03 and 2.59 × 10⁵ m/s. With one relaxation time, the current's spin polarisation is 42%, in favour of the majority spin."]}, "run_times": {"this_property": ["r²SCAN single point with band energies, 78 runs (16 atoms, 1,152 k-points, spin-polarised): from 71 s (bands at 160 k-points) to 3.2 min (bands at 257 k-points) on 16 vCPUs (Intel Xeon), summing to 2.5 h.", "BoltzTraP2, band interpolation and Boltzmann transport, 5 runs (16 atoms, 25 bands): from 15 s (44 irreducible k-points) to 39 s (1,377 irreducible k-points) on 4 vCPUs (Intel Xeon), summing to 2.2 min.", "BoltzTraP2, band interpolation and Boltzmann transport, 2 runs (16 atoms, 25 bands): 1.7 min (3,750 irreducible k-points) and 8.7 min (10,008 irreducible k-points) on 32 vCPUs (Intel Xeon).", "Together these used 46 vCPU-hours."]}}